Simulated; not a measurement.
{"formula": "CoSi", "space_group": "Pm-3m", "property": "orbital make-up of the electronic states", "method": {"name": "r²SCAN, with Löwdin's projections of the states", "program": "our DFT code", "known_error": "In our tests on 61 crystals, our DFT code and VASP agreed within 0.05 eV on a centre and 1 point on a share nine times in ten, but another choice of orbitals often changes a share by 10 to 60% of itself, and typically moves a centre by 0.1 eV, or by 0.3 for an early metal's d and 0.7 for a metal's p."}, "notes": ["Our DFT code projects the states on free atoms' orbitals, made orthogonal by Löwdin's method, and our own script averages over energy, so counts and shares are approximate.", "A shell's centre is the mean energy of the middle 80% of its filled states, over all its element's atoms, and its marks are the means around their 10% and 90% points. Its count includes its share of the bonds, so a formally empty shell has one too.", "Energies are from the Fermi level, and states are counted down to −12 eV, or −17 for Si 3p. A shell may have gaps between its marks, so its centre is a mean and needn't be a level. Weight in a distant band can pull a mark far out, and the centre too.", "Densities of states are of both spins, and are converged to about 5%, except beside narrow peaks and in dips. Those at the Fermi level are averaged over about 0.1 eV, so beside a steep edge they take in its tail.", "The rest of the states lies in shells that aren't named, such as most elements' outer s, or in no orbital, as between the atoms. Most metals' empty p shells aren't projected on, so their neighbours' counts and shares take in part of that weight.", "The remaining notes are on the crystal's structure and ground state.", "A real form can lie above another if it is made at high pressure or temperature. DFT can also misrank two forms, as r²SCAN puts rutile above anatase, and hcp Co above bcc.", "r²SCAN puts the magnetic metals Cr, Fe and Co too low in energy beside many of their compounds, so one that has been made can seem unstable, most of all where that element is among its competing phases.", "r²SCAN can give a metal moments that are too large, or that the real one lacks, and can choose the wrong order."], "caution": "The crystal's structure or ground state is in some doubt; see the notes after the results.", "values": {"filled_shells": {"Co 3d": {"electrons_per_atom": 8.0, "centre_eV": -3.46, "lower_mark_eV": -6.2, "upper_mark_eV": -2.0}, "Si 3p": {"electrons_per_atom": 2.9, "centre_eV": -6.49, "lower_mark_eV": -11.1, "upper_mark_eV": -2.3}}, "states_at_the_fermi_level_per_eV_per_atom": 0.29, "mean_states_per_eV_per_atom_in_ranges_from_the_fermi_level": {"−1.5 to 0 eV": 0.18, "−0.3 to 0 eV": 0.13, "0 to 0.3 eV": 1.06, "0 to 1.5 eV": 0.57}, "shares_at_the_fermi_level_percent": {"Co 3d": 76, "Si 3p": 12, "the rest": 12}, "states_at_the_fermi_level_per_eV_per_atom_of_its_element": {"Co 3d": 0.43, "Si 3p": 0.069}}, "structure": {"cell": {"a": 2.763}, "sites": [["Co", "1a", 0, 0, 0], ["Si", "1b", 0.5, 0.5, 0.5]], "relaxed_in": "r²SCAN", "starting_structure": "a calculated one from the Materials Project"}, "ground_state": {"method": "r²SCAN", "program": "our DFT code", "energy_above_hull_meV_per_atom": 154, "magnetic_order": "ferromagnetic"}, "notes_on_the_results": {"notes": ["Within 1.5 eV of the Fermi level the density of states, per eV and atom and averaged over about 0.1 eV, is highest (1.30) at +0.20 eV. It stays above half of that from +0.08 to +0.38 eV. Within 1.5 eV of the Fermi level it is lowest (0.13) at −0.55 eV.", "The remaining notes are on the crystal's structure and ground state.", "The crystal lies 154 meV per atom above another structure of this formula, a measured one (COD 1010036) in space group P2_13."]}, "run_times": {"this_property": ["Our DFT code, r²SCAN single point with density of states (2 atoms, 13×13×13 k-mesh, 24×24×24 k-mesh for the density of states, spin-polarised): 7 s on 4 vCPUs (AMD EPYC)."]}}